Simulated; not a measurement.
{"formula": "YAuSnTe3", "space_group": "Pnma", "property": "Mössbauer parameters", "of": {"nucleus": "119Sn"}, "method": {"name": "r²SCAN+rVV10", "program": "dft", "known_error": "In our tests its isomer shifts missed 27 measured ones by 0.12 mm/s on average, and its splittings were typically a quarter off, and too large for tin(II)."}, "notes": ["The parameters are for atoms at rest. Velocities are for the γ ray of 23.87 keV. The splitting has the sign of eQVzz, for the excited level's tabulated quadrupole moment Q of −132 mb (Stone, IAEA, INDC(NDS)-0833, 2021).", "The isomer shift is against CaSnO₃ or SnO₂, from the density at the nucleus by a straight line that is fitted to the measured shifts of 27 sites. How well it ranks similar crystals hasn't been tested.", "Spin–orbit coupling is left out, which can move the gradients at and beside Au, Sn and Te. In our tests it moved some heavy elements' by next to nothing, and Bi's in Bi₂Se₃ by over half.", "Where the asymmetry is near 1, the signs and Vzz's axis say little.", "The remaining notes are on the crystal's structure and ground state.", "Without spin–orbit coupling, a narrow gap in r²SCAN+rVV10 of a compound of Sb, Te, Hg or Tl can be too wide as well as too narrow.", "With spin–orbit coupling a gap in r²SCAN+rVV10 is usually too narrow, so it needn't be nearer the real one than the gap without."], "caution": "The crystal's structure or ground state is in some doubt; see the notes after the results.", "structure": {"cell": {"a": 11.193, "b": 4.333, "c": 14.592}, "sites": [["Y", "4c", 0.0304, 0.25, 0.2367], ["Au", "4c", 0.2619, 0.25, 0.7311], ["Sn", "4c", 0.309, 0.25, -0.0014], ["Te", "4c", 0.0439, 0.25, 0.6115], ["Te", "4c", 0.2742, 0.25, 0.3469], ["Te", "4c", 0.4211, 0.25, 0.5952]], "relaxed_in": "r²SCAN+rVV10", "starting_structure": "a calculated one from the Open Quantum Materials Database"}, "values": {"sites": {"Sn": {"isomer_shift_mm_per_s": 3.63, "quadrupole_splitting_mm_per_s": 0.41, "Vzz_1e21_V_per_m2": -4.49, "asymmetry": 0.81, "Vzz_axis": "at 21° to its shortest bond (to Te)"}}}, "ground_state": {"method": "r²SCAN+rVV10", "program": "dft", "energy_above_hull_meV_per_atom": 61, "magnetic_order": "none"}, "notes_on_the_results": {"notes": ["By Löwdin's projections, Sn's valence shell holds 1.92 s and 1.81 p electrons, of which the p orbital along the axis of Vzz holds 0.63 electrons, and the two across it 0.59 each on average. These counts move charge from anions to cations, so they compare only between sites with like neighbours, and to about 0.03 electron. In our tests an imbalance of under 0.2 electron followed the gradient poorly. In a few test crystals an s electron was worth about +3.6 mm/s of shift, and a p electron −0.4.", "The remaining notes are on the crystal's structure and ground state.", "The crystal's relaxation moved far from the starting structure.", "The ground state's band edges weren't searched for again with spin–orbit coupling, so its gap with that may be too wide."]}, "run_times": {"this_property": ["r²SCAN+rVV10 single point with electric field gradients (24 atoms, 60 k-points): 19 s on 16 vCPUs (AMD EPYC).", "r²SCAN+rVV10 single point (24 atoms, 60 k-points): 33 s on 16 vCPUs (AMD EPYC).", "Together these used 14 vCPU-minutes."]}}